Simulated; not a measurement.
{"formula": "YIr2", "space_group": "Fd-3m", "property": "surface energy and work function", "of": {"face": "(1 1 1)", "terminations": ["Ir, with Y at 0.54 Å beneath it as cut", "Y, with 3 Ir at 1.63 Å beneath it as cut"]}, "method": {"name": "r²SCAN on a slab", "program": "dft", "known_error": "In our r²SCAN tests, work functions were 0.2 eV too low on average and up to 0.7 (37 faces of 16 crystals), and five elements' mean surface energies within 21% of measurement; compounds' are untested."}, "notes": ["The surface stress is rough: in our test on one face of a metal, it went from 0.8 to 1.9 N/m with the mesh and the thickness.", "The cut breaks 36.6 Y–Ir (3.13 Å), 12.2 Ir–Ir (2.67 Å) and 12.2 Y–Y (3.26 Å) bonds per nm², for the two new faces together.", "The slab's two sides differ, so its energy and stress are their means, and any pair of numbers is in the order of the terminations.", "The slab is bare and stoichiometric. A learned potential (PET-OMat) chose its cut and starting positions, from which r²SCAN relaxed it, with its middle held. A reconstruction may have been missed, and no other thickness was tried.", "The values leave out spin–orbit coupling."], "caution": "The crystal's structure or ground state is in some doubt; see the notes after the results.", "values": {"mean_surface_energy_J_per_m2": 2.19, "work_function_eV": [3.42, 2.09], "mean_tensile_surface_stress_averaged_over_directions_N_per_m": 3.4, "outer_atoms_move_out_from_slab_middle_A": [{"Ir": -0.11}, {"Y": -0.27}]}, "structure": {"origin_choice": 2, "cell": {"a": 7.539}, "sites": [["Y", "8a", 0.125, 0.125, 0.125], ["Ir", "16d", 0.5, 0.5, 0.5]], "relaxed_in": "r²SCAN", "starting_structure": "a measured one from the Crystallography Open Database", "slab": {"atoms": 24, "thickness_A": 17.4, "surface_cell": {"a": 5.33, "b": 5.33, "gamma": 120.0}}}, "ground_state": {"method": "r²SCAN", "program": "dft", "energy_above_hull_meV_per_atom": 0, "magnetic_order": "none"}, "notes_on_the_results": {"notes": ["Another cut of this face gives 2.16 J/m².", "The remaining notes are on the crystal's structure and ground state.", "Spin–orbit coupling takes the ground state's density of states at the Fermi level from 0.52 to 0.73 per eV per atom. So large a change may come from a sharp peak, and is then unreliable."]}, "run_times": {"this_property": ["The learned potential PET-OMat, first guess at the structure, which DFT may not use (6 atoms): 11 s on 4 vCPUs (Intel Xeon).", "The learned potential PET-OMat, screening and relaxations of candidate slabs, 4 runs (at most 112 atoms): from 33 s (1 face) to 2.3 min (7 faces) on 16 vCPUs, summing to 4.0 min.", "r²SCAN relaxation in a fixed cell, 4 runs (cell with vacuum): from 32 s (24 atoms, 49 k-points, 6 steps) to 92 s (48 atoms, 28 k-points, 5 steps) on 16 vCPUs, summing to 3.5 min.", "r²SCAN relaxation in a fixed cell, 2 runs (cell with vacuum, 6 steps): 2.4 min (30 atoms, 35 k-points) and 2.8 min (24 atoms, 49 k-points) on 4 vCPUs (Intel Xeon 6975P-C).", "r²SCAN relaxation in a fixed cell (48 atoms, 25 k-points, cell with vacuum, 6 steps): 5 s on one H100 GPU.", "r²SCAN single point, 3 runs (cell with vacuum): from 29 s (24 atoms, 121 k-points) to 2.1 min (48 atoms, 66 k-points) on 16 vCPUs (Intel Xeon), summing to 4.1 min.", "r²SCAN single point, 10 runs: from 39 s (6 atoms, 1,815 k-points) to 8.2 min (48 atoms, 66 k-points, cell with vacuum) on 4 vCPUs, summing to 34 min.", "Together these used 5.7 vCPU-hours and 5 s of an H100.", "These runs were for 7 cuts of its faces together."]}}